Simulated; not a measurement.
{"formula": "Mg4P6N12S", "space_group": "I-43m", "property": "point defect", "of": {"defect": "interstitial H"}, "method": {"name": "r²SCAN supercell at one k-point, searched from several starting structures in PBEsol, corrected for its size, and set against HSE06's band edges", "program": "VASP 6.6.1, with our DFT code for the band edges and the permittivity, and pydefect 0.10.1 for the correction", "known_error": "Hydrogen's levels were 0.07 eV from measured ones on average in eight semiconductors, though in wide gaps it came out deep where a shallow state is also seen; formation energies were 0.5 eV off for Schottky and Frenkel pairs, nearly all in halides, and a like calculation of neutral oxygen vacancies was 0.8 eV off."}, "notes": ["Charges from +1 to −1 were calculated, in a supercell of 92 atoms whose images lie 11.7 Å apart. There, at one mean-value k-point, away from Γ, VASP relaxed eleven defect structures with PBEsol, and then, with r²SCAN, the best at each charge that the defect held. A relaxation stops, often at its first step in the second functional, once it is predicted to gain under 4 meV more in the first or 8 meV in the second, and that gain is counted. One that runs out of steps may have up to 50 meV left. The size correction (after Kumagai and Oba) uses a static permittivity of 7.4.", "Only its likeliest places were calculated, so a lower one may have been missed. Only the nearest neighbours are listed, so longer bonds may be left out. HSE06 often makes so wide a gap too narrow, by a few tenths of an eV or, in the widest, by over 2 eV, so levels may lie further from one edge or both than is given, and one just inside the true gap may be missed. The edges' error also passes into the formation energies of charged states, and of those with a shallow or localised carrier.", "The remaining notes are on the crystal's structure and ground state.", "The gap in r²SCAN is typically 20 to 30% too narrow, by our tests."], "values": {"host_band_gap_eV": 6.35, "stable_charges": [1, -1], "transition_levels": [{"charges": "+1/-1", "above_valence_band_eV": 3.94, "below_conduction_band_eV": 2.41}], "formation_energy_with_fermi_level_at_valence_band_top_eV": {"+1": -1.16, "0": 3.1, "-1": 6.73}, "formation_energy_with_fermi_level_in_mid_gap_eV": 2.02, "growth_for_these_energies": {"favours_the_defect": "most", "chemical_potentials_from_elements_at_0_K_eV": {"H": -0.71}, "in_equilibrium_with": ["H₂ gas at 1000 K and 1 bar"]}, "capture_of_a_carrier": {"charge_before": -1, "captures": "hole", "zero_phonon_line_eV": 3.64, "relaxation_energy_eV": 2.03, "mean_phonon_energy_meV": 60, "huang_rhys_factor": 34.0, "classical_barrier_to_nonradiative_capture_eV": 0.32, "emission_peak_if_radiative_eV": 1.61, "emission_width_at_300_K_eV": 0.91}}, "structure": {"cell": {"a": 8.285}, "sites": [["Mg", "8c", 0.1713, 0.1713, 0.1713], ["P", "12d", 0.25, 0.5, 0], ["N", "24g", 0.1428, 0.1428, 0.4173], ["S", "2a", 0, 0, 0]], "relaxed_in": "r²SCAN", "starting_structure": "a measured one from the Crystallography Open Database"}, "ground_state": {"method": "r²SCAN", "program": "our DFT code", "energy_above_hull_meV_per_atom": 0, "magnetic_order": "none"}, "notes_on_the_results": {"notes": ["Aligned by the mean electrostatic potential, HSE06's valence-band top lies 0.66 eV below r²SCAN's, and its conduction-band bottom 0.17 eV above r²SCAN's, whose gap is 5.52 eV with the supercell's settings. Unless it is said below, a deep level stays put while those edges move, so its depth changes by that edge's shift.", "The level (+1/−1) takes more than one electron at once (negative U), and there the charge 0 lies 0.31 eV higher.", "At a charge of +1, it has 1 N at 1.06 Å. At a charge of −1, it has 1 P at 1.50 Å.", "At a charge of −1 the defect can capture a hole from the valence-band top, which frees 3.64 eV. The atoms then move, by 3.1 amu^½ Å in mass-weighted distance, and give 2.03 eV to phonons, so the emission peaks at 1.61 eV. Of that relaxation, 0.24 eV is the correction for the cell's size, mostly for the ions' polarisation beyond it. The motion and its forces are only those within the cell. By the forces that set off that motion, the phonons' mean energy is 60 meV, and so the Huang–Rhys factor is 34. That makes the band 0.82 eV wide at half its height in the cold, and 0.91 eV at 300 K. The two states' parabolas cross 0.32 eV up, which is the classical barrier to capture without light. Any error in HSE06's gap passes into these energies. This capture is at the level (0/−1), 3.64 eV above the valence-band top and 2.71 eV below the conduction-band bottom. That isn't among the levels above, since the state at a charge of 0 misses being stable by 0.31 eV where it comes nearest. In that state, with one unpaired electron and 79% of the atoms' spin on one H and one S, it has 1 S at 2.15 Å, 2 Mg at 2.28 to 2.38 Å and 2 N at 2.50 to 2.57 Å. Stiff modes rule the phonons' mean energy, so the Huang–Rhys factor is a lower bound. The hole is taken from its band's edge, though by this method it first traps itself in this crystal, by 0.41 eV, which would lower the zero-phonon line by as much. In our tests in GaN, this method's emission peaks were 0.15 to 0.9 eV too low.", "H₂ is taken as no richer than at 1000 K and 1 bar, and all else is at 0 K. Steam and hydrogen's other gaseous compounds are counted only as solids at 0 K, so in a crystal that hydrogen reduces easily the true formation energy is higher. With the Fermi level less than 1.16 eV above the valence-band top its energy is below zero, so it would form until it had pushed the Fermi level back."]}, "run_times": {"this_property": ["Our DFT code, r²SCAN single point (23 atoms, 32 k-points): 11 s on 4 vCPUs (AMD EPYC).", "Our DFT code, HSE06 single point with band energies (23 atoms, 3×3×3 k-mesh, bands at 2 k-points): 33 s on 16 vCPUs (AMD EPYC).", "Our DFT code, r²SCAN single point with band energies (23 atoms, 4×4×4 k-mesh, bands at 4 k-points): 13 s on 4 vCPUs (AMD EPYC).", "Our DFT code, r²SCAN DFPT Γ-point phonons, permittivity and Born charges with their ground state (23 atoms, 32 k-points, further k-points of its own for the field's response): 92 s on 16 vCPUs (Intel Xeon).", "pydefect, finite-size charge corrections, 12 runs: 2 to 4 s each on 4 vCPUs, summing to 27 s.", "Its runs, timed or not, include those on the perfect crystal, and any on an element, but not those behind its hull of competing phases."]}}